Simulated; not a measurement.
{"formula": "Sc4PtAu2Zn", "space_group": "R-3m", "property": "relaxed structure and formation energy", "method": {"name": "r²SCAN", "program": "our DFT code", "known_error": "On alloys and other crystals with few anions or none in our tests, it missed measured formation enthalpies by 0.05 eV per atom and volumes by 1.5% on average. Its competing phases and elements may have used any of our builds. Put on one zero, their energies agreed within 0.13 meV per atom in nine of ten, but about one magnetic run in fifty ended in another state."}, "notes": ["A learned potential took the relaxation's first steps, and DFT finished it. No distortion of lower symmetry was looked for, except any that an order of spins or orbitals brings, so the crystal may be unstable against one.", "The values with spin–orbit coupling rest on a further run, with no atom moved. All the others leave it out. In our tests on six compounds, our DFT code and VASP differed by 0.01 eV per atom on average in the coupling's effect on the formation energy.", "The hull is built from a list of measured and predicted phases of these elements, in the same method. Most of those were relaxed by a learned potential and then loosely by DFT, which in a few left the potential's cell as it was.", "In our tests the cohesive energies of 22 transition metals missed by 0.4 eV per atom on average, and a compound carries its elements' errors in proportion.", "The states at the Fermi level are averaged over about 0.1 eV.", "A label such as Sc1 counts that element's sites, in the structure's order.", "The formation energy is relative to hcp Sc (ferromagnetic in r²SCAN, unlike the real metal; the moments lower that metal by about 40 meV per Sc atom), fcc Pt, fcc Au and hcp Zn.", "Our list of phases has no other structure of this formula, so none was compared."], "structure": {"cell": {"a": 4.728, "c": 23.286}, "sites": [["Sc", "6c", 0, 0, 0.1203], ["Sc", "6c", 0, 0, 0.3719], ["Pt", "3a", 0, 0, 0], ["Au", "6c", 0, 0, 0.2404], ["Zn", "3b", 0, 0, 0.5]], "relaxed_in": "r²SCAN", "before_relaxation": {"source": "a calculated one from the Alexandria database", "space_group": "R-3m", "cell": {"a": 4.758, "c": 23.381}, "sites": [["Sc", "6c", 0, 0, 0.1207], ["Sc", "6c", 0, 0, 0.372], ["Pt", "3a", 0, 0, 0], ["Au", "6c", 0, 0, 0.2413], ["Zn", "3b", 0, 0, 0.5]]}}, "values": {"formation_energy_eV_per_atom": -0.873, "energy_above_hull_meV_per_atom": 3, "cohesive_energy_eV_per_atom": 4.64, "band_gap_eV": 0.0, "states_at_fermi_level_per_eV_per_atom": 0.58, "unenhanced_sommerfeld_coefficient_mJ_per_K2_per_mol_of_atoms": 1.38, "density_g_per_cm3": 9.22, "volume_Å3_per_atom": 18.78, "magnetic_order": "none", "formation_energy_with_spin_orbit_eV_per_atom": -0.887, "band_gap_with_spin_orbit_eV": 0.0, "states_at_fermi_level_with_spin_orbit_per_eV_per_atom": 0.57, "dimensions_of_bonding": 3, "is_polar": false, "nearest_neighbours_Å": {"Sc–Au": 2.8, "Sc–Pt": 2.8, "Sc–Zn": 2.94}, "neighbours": {"Sc1": "4 Au at 2.80 Å, 1 Pt at 2.80 Å, 3 Zn at 2.94 Å and 6 Sc (3 at 3.33 and 3 at 3.48 Å)", "Sc2": "3 Pt at 2.87 Å, 1 Zn at 2.98 Å, 4 Au (3 at 3.01 and 1 at 3.06 Å) and 6 Sc (3 at 3.27 and 3 at 3.33 Å)", "Pt": "8 Sc (2 at 2.80 and 6 at 2.87 Å) [cube]", "Au": "8 Sc (4 at 2.80, 3 at 3.01 and 1 at 3.06 Å) and 3 Zn at 3.22 Å", "Zn": "8 Sc (6 at 2.94 and 2 at 2.98 Å) and 6 Au at 3.22 Å"}, "shortest_distances_of_other_pairs_Å": {"Pt–Au": 3.48}, "lowest_mixture_of_other_formulas": [{"formula": "Sc6Au5Zn", "space_group": "Cmmm", "share_of_atoms": 0.562, "formation_energy_eV_per_atom": -0.791, "structure_is_from": "Alexandria"}, {"formula": "Sc3Pt2Zn", "space_group": "P-3m1", "share_of_atoms": 0.375, "formation_energy_eV_per_atom": -1.042, "structure_is_by_analogy": true}, {"formula": "Sc2AuZn", "space_group": "P4/mmm", "share_of_atoms": 0.062, "formation_energy_eV_per_atom": -0.651, "structure_is_from": "OQMD"}], "energy_above_that_mixture_meV_per_atom": 3}, "notes_on_the_results": {"notes": ["No lower state came from starting with parallel spins."]}, "run_times": {"relaxation_and_ground_state": ["The learned potential PET-MAD, first guess at the structure, which DFT may not use (8 atoms): 9 s on 4 vCPUs (AMD EPYC).", "Our DFT code, r²SCAN single point, 5 runs (8 atoms): from 11 s (256 k-points, light settings) to 23 s (784 k-points) on 4 vCPUs (Intel Xeon), summing to 80 s.", "Our DFT code, r²SCAN relaxation (8 atoms, 256 k-points, 5 steps): 29 s on 4 vCPUs (Intel Xeon).", "Our DFT code, r²SCAN single point with band energies (8 atoms, 338 k-points, bands at 154 k-points): 9 s on 16 vCPUs (Intel Xeon).", "Our DFT code, r²SCAN single point with density of states (8 atoms, 108 k-points, 864-point k-mesh for the density of states): 23 s on 4 vCPUs (Intel Xeon).", "Our DFT code, r²SCAN+SOC single point with density of states (8 atoms, 108 k-points, 864-point k-mesh for the density of states): 10 s on 16 vCPUs (AMD EPYC).", "Together these used 14 vCPU-minutes."]}}